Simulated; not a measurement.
{"formula": "MgCd2O3", "space_group": "Cmc2_1", "property": "spin–orbit splittings at the band edges", "method": {"name": "r²SCAN with spin–orbit coupling", "program": "dft", "known_error": "In our tests on 11 semiconductors with no atom heavier than tellurium, r²SCAN's split-off energies were typically 5% under the measured ones (in Carrier and Wei, arXiv:cond-mat/0403409), while its gaps are usually too narrow, and its spin splittings have had only one test against measurement (Sakano et al., arXiv:1205.3005)."}, "notes": ["The bands, and so the gap, were made self-consistent with spin–orbit coupling, with no atom moved.", "The remaining notes are on the crystal's structure and ground state.", "The gap of an oxide of Zn, Cd, In or tetravalent Sn in r²SCAN is often half the real one."], "values": {"r²SCAN_gap_without_the_coupling_eV": 1.3, "r²SCAN_gap_with_the_coupling_eV": 1.28, "valence_top_at": "Γ", "conduction_bottom_at": "Γ", "valence_spin_splitting_meV": 0, "valence_spin_splitting_coefficient_α_eV_Å": "under 0.05", "conduction_spin_splitting_meV": 0, "conduction_spin_splitting_coefficient_α_eV_Å": "under 0.05"}, "structure": {"cell": {"a": 10.558, "b": 6.085, "c": 5.444}, "sites": [["Mg", "4a", 0, 0.1608, 0], ["Cd", "8b", 0.1629, 0.3277, 0.4901], ["O", "4a", 0, 0.1366, 0.3603], ["O", "8b", 0.1533, 0.3209, 0.9001]], "relaxed_in": "r²SCAN", "starting_structure": "a calculated one from the Alexandria database"}, "ground_state": {"method": "r²SCAN", "program": "dft", "energy_above_hull_meV_per_atom": 85, "magnetic_order": "none"}, "notes_on_the_results": {"notes": ["Without the coupling, neither edge is a threefold level that lies clear of the other bands, so no split-off energy is given.", "Spins at the valence edge: the band's two branches lie within 1 meV of each other. Near Γ they have no splitting that is linear in k, or one with a coefficient under 0.05 eV Å.", "Spins at the conduction edge: the band's two branches lie within 1 meV of each other. Near Γ they have no splitting that is linear in k, or one with a coefficient under 0.05 eV Å."]}, "run_times": {"this_property": ["r²SCAN+SOC single point with band energies (12 atoms, 72 k-points, with a search for the band edges): 71 s on 16 vCPUs (AMD EPYC)."]}}